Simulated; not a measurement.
{"step": "CH2NCH* → CH2NC* + H*", "face": "ε-TaN(10-11)", "about": "Part of a network of reactions for the thermal atomic layer deposition of TaN on itself. The slab was cut from the crystal at rev-vdW-DF2's lattice (a = 5.210, c = 2.913 Å), and is 9.2 Å thick, with its lowest 58% of atoms held and N outermost. In rev-vdW-DF2 it had the lowest surface energy of 12 endings with the film's own formula, of 4 low-index faces that aren't polar, each in its smallest cell. In rev-vdW-DF2's tests of this slab with Cl, CO and an adatom, a finer k-mesh than the energies' moved an energy of adsorption by up to 0.02 eV (0.7%), a wider cell (where the site was the same) by 0.006 eV (0.3%), and more held layers by 0.03 eV (1.1%), where the percentages are of those energies' mean size. Vibrations are taken on a rigid slab, so by the reduced mass the stretch of a bond to one of its N, other than H's, can be a quarter or more too low. The film is taken to be this form of the crystal, though it may grow in another, or be amorphous.", "method": "Plane-wave PAW DFT in our DFT code. rev-vdW-DF2 made the structures and vibrations, from starts that learned potentials proposed, and r²SCAN+rVV10, optB88-vdW and RPBE are single points on those structures. optB88-vdW is close kin to rev-vdW-DF2, so their agreement shows little, and RPBE has no dispersion, so it binds large fragments too weakly. A star marks what is adsorbed. Each fragment is alone in its cell on a clean face, where a film that grows is crowded and rough. Energies are electronic, with no zero-point energy unless they say so. The slab is Ta48N48, with its lowest 56 atoms held, in a cell of 1.12 nm² by 25 Å, with a dipole correction. Its k-mesh is 2×2 shifted for structures and 3×3 shifted for energies, which are extrapolated from a Gaussian smearing of 0.2 eV. Each energy had a search for lower electronic states. rev-vdW-DF2's also tested for a magnet, and the other methods have spin only where it found one. Wavenumbers are with the slab held still, so by the reduced mass the stretch of a bond to one of its atoms is too low, by up to about half where that atom is much the lighter. Reactants and products are each at their lowest found, and apart, from runs that aren't among those timed here. Atoms count as bonded within 1.22 times the sum of their covalent radii plus 0.1 Å, and hollows of different stacking aren't told apart.", "search": "The learned potential PET-MAD began 18 scans and 40 guesses with the bonds half made, and refined the lowest, which it also tried at 24 other places. Another learned potential climbed from 32 copies of the lowest tops. DFT tried 3 of the lowest paths, and a lower one may exist. Moves between sites and conformers are taken to be faster than the step. One calculator jumped between all these structures, which is the likely cause of any warning on its trajectory's energy.", "known_errors": ["Against 15 barriers of small molecules on Ru, Rh, Ir and NiAl, derived from measurements (three are those of functionals that match molecular beams, one of them RPBE), the mean absolute error was 0.41 eV (46% of the mean size) in rev-vdW-DF2, 0.50 (55%) in r²SCAN+rVV10, 0.35 (39%) in optB88-vdW and 0.16 (18%) in RPBE. On average rev-vdW-DF2 put the 7 from the gas 0.56 eV (77%) too low, the 5 splittings on the surface 0.29 eV (31%) too low and the 3 recombinations 0.28 eV (22%) too high. In rev-vdW-DF2, 29 differences between them of over 0.2 eV (0.87 on average) were 58% off, and 86% had the right sign. So rev-vdW-DF2 missed our pass mark (0.2 eV and 25%, with differences under 50% off and 85% right in sign). RPBE met it. Trends between faces are barely tested. No measured case had a halogen, a precursor or a large ligand, or was on Mo or a silicide.", "A random 162 steps were searched again on PET-MAD alone, about three times as hard and from another seed. In rev-vdW-DF2 its top was over 0.1 eV lower (about 14% of a typical barrier) in 24, and that much higher in 11. Only 10 of the lower ones were converged saddles that lead to the products, and those were at most 0.5 eV lower.", "As a test of the program alone, VASP made r²SCAN+rVV10 single points on the same structures for 1099 steps of smaller fragments without spin. Its barriers differed from our DFT code's by a mean 0.004 eV (0.6% of their mean size), and by at most 0.03."], "outcome": "The top is a saddle that was converged on DFT's forces, with a negative curvature along its mode. DFT relaxations from its two sides gave the structures before and after it. Those could stop at 0.05 eV/Å, so either may be a shelf and no true minimum.", "top_above_the_reactants_eV": {"rev-vdW-DF2": 1.22, "r²SCAN+rVV10": 1.34, "optB88-vdW": 1.21, "RPBE": 1.15, "range": "0.19 eV, 15% of their mean size (0.13 eV without RPBE)"}, "reaction_energy_eV": {"rev-vdW-DF2": 0.2, "r²SCAN+rVV10": 0.31, "optB88-vdW": 0.18, "RPBE": 0.16, "range": "0.15 eV, 71% of their mean size (0.13 eV without RPBE)", "signs": "agree"}, "rates": {"about": "By transition-state theory, at kT/h over the highest in free energy of the top and the two sides, with no tunnelling, diffusion or count of equivalent paths. Where two fragments meet, a constant is per site, and is to be multiplied by both coverages. The adsorbate's atoms vibrate harmonically on a rigid slab, with imaginary modes and those under 50 cm⁻¹ raised to that, which understates the entropy of what is loosely bound.", "°C": [200, 300, 400], "forward": {"rev-vdW-DF2_zero_point_change_to_the_top_eV": -0.14, "rev-vdW-DF2_prefactor_over_the_top_at_300_°C_per_s": "1.0e+13", "log10_rate_constant_per_s": {"rev-vdW-DF2": [1.4, 3.5, 5.0], "r²SCAN+rVV10": [0.2, 2.5, 4.1], "optB88-vdW": [1.6, 3.6, 5.1], "RPBE": [2.2, 4.2, 5.6], "range": [2.0, 1.7, 1.5], "range_without_RPBE": [1.4, 1.1, 1.0]}}, "backward": {"rev-vdW-DF2_zero_point_change_to_the_top_eV": -0.05, "rev-vdW-DF2_prefactor_over_the_top_at_300_°C_per_s": "9.4e+12", "log10_rate_constant_per_s": {"rev-vdW-DF2": [2.6, 4.4, 5.8], "r²SCAN+rVV10": [2.5, 4.4, 5.7], "optB88-vdW": [2.5, 4.4, 5.7], "RPBE": [2.9, 4.7, 6.0], "range": [0.4, 0.3, 0.3], "range_without_RPBE": [0.1, 0.0, 0.1]}}}, "in_rev-vdW-DF2": {"apart": {"CH2NCH*": "C to 2 Ta; N to 3 Ta; C to 1 Ta", "CH2NC*": "C to 3 Ta; N to 2 Ta; C to 1 Ta", "H*": "H to 2 Ta"}, "along_the_path": {"before": {"eV_against_the_top_on_the_structures_mesh": -1.24, "parting_C1–H2_Å": 1.1, "bonded": "C to 2 Ta; N to 3 Ta; C to 1 Ta"}, "top": {"eV_against_the_top_on_the_structures_mesh": 0.0, "parting_C1–H2_Å": 1.75, "bonded": "C to 3 Ta; H to 1 Ta; N to 1 Ta; C to 1 Ta"}, "after": {"eV_against_the_top_on_the_structures_mesh": -0.05, "parting_C1–H2_Å": 2.23, "bonded": "C to 3 Ta; H to 1 Ta; N to 1 Ta; C to 1 Ta"}}, "at_the_top": {"bonds_to_the_slab_Å": {"C1–Ta(s)": [2.09, 2.33, 2.63], "H2–Ta(s)": [1.84], "N3–Ta(s)": [2.15], "C4–Ta(s)": [2.29]}, "own_bonds_Å": {"C1–N3": 1.31, "N3–C4": 1.44, "C4–H5": 1.1, "C4–H6": 1.1}, "bader_charge_e": -1.53, "bader_charges_e": {"C1": -0.09, "H2": -0.26, "N3": -1.27, "C4": 0.01, "H5": 0.03, "H6": 0.04}, "work_function_eV": {"clean": 4.28, "with_it": 4.46}, "d_band_centre_of_the_bonded_atoms_when_clean_eV": 0.9, "largest_move_of_a_slab_atom_Å": 0.24, "wavenumbers_cm-1": "554i 216 253 339 380 420 461 583 633 657 862 1019 1145 1393 1446 1611 2976 3052", "structure_Å": "C1 0.00 0.00 0.62; H2 -0.20 1.58 1.35; N3 -0.58 -1.11 0.99; C4 -0.20 -2.37 1.57; H5 -1.08 -2.83 2.04; H6 0.64 -2.27 2.28; Ta(s) 1.70 -0.71 -1.26; Ta(s) -1.80 -0.65 -0.73; Ta(s) 0.29 1.79 -0.42; Ta(s) 0.36 -3.28 -0.45"}}, "run_times": ["a search for a fragment's poses with the learned potential PET-MAD (102 atoms): 515 s on 16 vCPUs (AMD EPYC).", "a search for a step's saddles with the learned potential PET-MAD (102 atoms): 851 s on 16 vCPUs (Intel Xeon).", "rev-vdW-DF2 search for a saddle and its ends in our DFT code, with the learned potential PET-MAD choosing the steps, 2 runs (102 atoms): 820 to 1,363 s each on 16 vCPUs (AMD EPYC, Intel Xeon).", "rev-vdW-DF2 relaxation of a slab in our DFT code (96 atoms): 72 s on 16 vCPUs (AMD EPYC).", "rev-vdW-DF2 single point on a slab in our DFT code, with a search for lower electronic states, 3 runs (96 to 102 atoms): 51 to 1,082 s each on 16 vCPUs (Intel Xeon).", "r²SCAN+rVV10 single point on a slab in our DFT code, with a search for lower electronic states, 2 runs (96 to 102 atoms): 349 to 514 s each on 16 vCPUs (AMD EPYC, Intel Xeon).", "optB88-vdW single point on a slab in our DFT code, with a search for lower electronic states, 2 runs (96 to 102 atoms): 78 to 303 s each on 16 vCPUs (AMD EPYC, Intel Xeon).", "RPBE single point on a slab in our DFT code, with a search for lower electronic states, 2 runs (96 to 102 atoms): 96 to 153 s each on 16 vCPUs (Intel Xeon).", "searches for saddles and their ends with a learned potential, and not DFT (102 atoms): 26 s on one shared H100.", "rev-vdW-DF2 force constants of an adsorbate by finite differences in our DFT code (102 atoms): 1,244 s on 16 vCPUs (AMD EPYC)."]}